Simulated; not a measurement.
{"formula": "KAgO", "space_group": "I4/mmm", "property": "point defect", "of": {"defect": "K on Ag's site"}, "method": {"name": "r²SCAN supercell at one k-point, searched from several starting structures in PBEsol, corrected for its size, and set against HSE06's band edges", "program": "VASP 6.6.1, with our DFT code for the band edges and the permittivity, and pydefect 0.10.1 for the correction"}, "notes": ["Charges from +2 to −2 were calculated, in a supercell of 48 atoms whose images lie 10.9 Å apart. There, at one mean-value k-point, away from Γ, VASP relaxed twelve defect structures with PBEsol, and then, with r²SCAN, the best at each charge that the defect held. A relaxation stops, often at its first step in the second functional, once it is predicted to gain under 4 meV more in the first or 8 meV in the second, and that gain is counted. One that runs out of steps may have up to 50 meV left. The size correction (after Kumagai and Oba) uses a static permittivity of 5.0 to 6.3 by axis.", "An electron that might trap itself beside it wasn't sought. Only the nearest neighbours are listed, so longer bonds may be left out.", "The remaining notes are on the crystal's structure and ground state.", "r²SCAN puts Cu's and Ag's filled d levels too high, so such a compound's gap is typically 0.8 to 1.5 eV too narrow, and can close."], "caution": "Some of these results are doubtful; see the notes after them.", "structure": {"cell": {"a": 9.837, "c": 5.447}, "sites": [["K", "8i", 0.3213, 0, 0], ["Ag", "8h", 0.3513, 0.3513, 0], ["O", "8j", 0.2049, 0.5, 0]], "relaxed_in": "r²SCAN", "starting_structure": "a measured one from the Crystallography Open Database"}, "values": {"stable_charges": null, "transition_levels": null}, "ground_state": {"method": "r²SCAN", "program": "our DFT code", "energy_above_hull_meV_per_atom": 0, "magnetic_order": "none"}, "notes_on_the_results": {"notes": ["The band edges are HSE06's, by our DFT code, 2.9 eV apart. Aligned by the mean electrostatic potential, HSE06's valence-band top lies 0.75 eV below r²SCAN's, and its conduction-band bottom 0.31 eV above r²SCAN's, whose gap is 1.88 eV with the supercell's settings. Unless it is said below, a deep level stays put while those edges move, so its depth changes by that edge's shift.", "The defect's levels aren't settled, since at a charge of +2 the whole cell rearranged. Started from the same rearrangement, the perfect supercell gains nothing that matters in PBEsol, so the rearrangement is the defect's own, and reaches too far for this cell.", "The study goes on without counting those runs of the defect, so none of the numbers below is settled. That leaves no calculated state at a charge of +2, though one there may be stable. It may lie far lower, so any formation energy below may be far too high, and any charge beyond those that were calculated is a guess. As the Fermi level rises through the gap, the defect's charge goes from +1 to 0. (+1/0) lies 0.50 eV above the valence-band top and 2.44 eV below the conduction-band bottom: its hole traps itself on and around one O (one with 1 Ag and 5 K neighbours). That comes from the closed shell's own orbital, counted from the band edge, which avoids the self-interaction that spreads such a carrier. This level moves with that edge, so HSE06's shift is no part of its depth. This study doesn't try the perfect crystal, which may trap a hole as deeply by itself.", "At a charge of 0, it has 2 O at 2.46 Å, where Ag had 2 O at 2.05 Å, and lies 0.6 Å off the site. At a charge of +1 the defect has the trapped hole. 39% of its orbital is on one O, with 26% on one Ag and 18% on another O nearby. The first O's bond to Ag, of 2.00 Å, shortens by 0.06 Å, and its 5 bonds to K, of 2.46 to 2.73 Å, lengthen by between 0.05 and 0.20 Å.", "Formation energy, not settled: 0.69 eV with the Fermi level in mid-gap (0.18 eV at the valence-band top and 0.69 eV at the conduction-band bottom), under the conditions of growth that favour the defect most, with chemical potentials, counted from the elements at 0 K, of −1.11 eV for K and 0.00 eV for Ag, in equilibrium with solid K₃AgO₂ from the Materials Project. Under the conditions that favour it least, it costs 0.45 eV more.", "At a charge of +1 the defect can capture an electron from the conduction-band bottom, which frees 2.44 eV. Its luminescence isn't settled, since its levels aren't, so these numbers are only for information. The atoms then move, by 1.9 amu^½ Å in mass-weighted distance, and give 0.39 eV to phonons, so the emission peaks at 2.04 eV. Of that relaxation, 0.20 eV is the correction for the cell's size, mostly for the ions' polarisation beyond it. The motion and its forces are only those within the cell. By the forces that set off that motion, the phonons' mean energy is 53 meV, and so the Huang–Rhys factor is 7.4. That makes the band 0.34 eV wide at half its height in the cold, and 0.39 eV at 300 K. The two states' parabolas cross 2.7 eV up, which is the classical barrier to capture without light. Any error in HSE06's gap passes into these energies.", "At a charge of +2 at least one starting structure didn't settle, or rearranged the whole cell, and is left out.", "These further numbers aren't settled. A state at a charge of +2 isn't counted, since the whole cell rearranged. If it is counted, then by r²SCAN's own states, at +2, +1 and 0, without the trapped one, the uncounted state at a charge of +2 misses being stable by 0.26 eV."], "on_the_method": {"known_error": "This sort of defect wasn't checked systematically, but donors' levels deeper than 0.1 eV were 0.4 eV from measured ones on average, and anion vacancies' 0.6 eV; formation energies were 0.5 eV off for Schottky and Frenkel pairs, nearly all in halides, and a like calculation of neutral oxygen vacancies was 0.8 eV off."}}, "run_times": {"this_property": ["Our DFT code, r²SCAN single point (12 atoms, 45 k-points): 5 s on 4 vCPUs (Intel Xeon).", "Our DFT code, HSE06 single point with band energies (12 atoms, 45 k-points, bands at 2 k-points): 47 s on 16 vCPUs (Intel Xeon).", "Our DFT code, r²SCAN single point with band energies (12 atoms, 81 k-points, bands at 4 k-points): 7 s on 4 vCPUs (Intel Xeon).", "Our DFT code, r²SCAN DFPT Γ-point phonons, permittivity and Born charges with their ground state (12 atoms, 81 k-points, further k-points of its own for the field's response): 36 s on 16 vCPUs (AMD EPYC).", "pydefect, finite-size charge corrections, 15 runs: 2 to 3 s each on 4 vCPUs (Intel Xeon), summing to 32 s.", "Its runs, timed or not, include those on the perfect crystal, and any on an element, but not those behind its hull of competing phases."]}}